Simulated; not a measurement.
{"formula": "LaCo6Zn6", "space_group": "Immm", "property": "magnetic ground state among collinear orders", "method": {"name": "r²SCAN", "program": "dft", "known_error": "On metals of V to Ni other than oxides and halides in our tests, it told rightly whether a magnet has a net moment or is an antiferromagnet in 82 of 96, made strong magnets' net moments 14% too large on average, and gave moments to 13 of 22 that have no magnetic order. Its competing phases and elements may have used any of our builds. Put on one zero, their energies agreed within 0.13 meV per atom in nine of ten, but about one magnetic run in fifty ended in another state."}, "notes": ["The moments are spins alone, and a site's is that within a sphere whose radius is about 0.4 of its atom's shortest bond.", "A label such as Co1 counts that element's sites, in the structure's order.", "Moments that are too large can reverse the polarisation's sign, as they do in iron.", "r²SCAN puts the magnetic metals Cr, Fe and Co too low in energy beside many of their compounds, so one that has been made can seem unstable, most of all where that element is among its competing phases.", "In our tests r²SCAN made most magnetic metals' net moments too large, a few by over half. A weak moment can be several times too large, and even a large one may not be real."], "caution": "Some of these results are doubtful; see the notes after them.", "structure": {"cell": {"a": 4.881, "b": 8.675, "c": 8.584}, "sites": [["La", "2a", 0, 0, 0], ["Co", "4h", 0, 0.2579, 0.5], ["Co", "8k", 0.25, 0.25, 0.25], ["Zn", "4g", 0, 0.3421, 0], ["Zn", "4i", 0, 0, 0.3536], ["Zn", "4j", 0.5, 0, 0.2166]], "relaxed_in": "r²SCAN", "starting_structure": "a guess, made by putting other elements into a known structure and scaling its cell"}, "values": {"magnetic_order": "ferromagnetic", "kind_of_order_is_decided_in_this_method": true, "net_moment_μB_per_formula_unit": 8.45, "magnetisation_T": 0.54, "site_moments_μB": {"La": -0.14, "Co1": 1.66, "Co2": 1.64, "Zn1": -0.06, "Zn2": -0.04, "Zn3": -0.03}, "spin_polarisation_at_fermi_level_percent": -8, "list_of_orders": [{"order": "parallel spins", "energy_meV_per_magnetic_atom": 0}, {"order": "spins opposed in none of the Co2–Co2 pairs at 2.44 Å, none of the Co1–Co2 pairs at 2.47 Å and all of the Co1–Co1 pairs at 4.20 Å", "energy_meV_per_magnetic_atom": 13.2}, {"order": "spins opposed in none of the Co2–Co2 pairs at 2.44 Å, half of the Co1–Co2 pairs at 2.47 Å and none of the Co1–Co1 pairs at 4.20 Å", "energy_meV_per_magnetic_atom": 100}, {"order": "spins opposed in all of the Co2–Co2 pairs at 2.44 Å, half of the Co1–Co2 pairs at 2.47 Å and none of the Co1–Co1 pairs at 4.20 Å", "energy_meV_per_magnetic_atom": 238}]}, "ground_state": {"method": "r²SCAN", "program": "dft", "energy_above_hull_meV_per_atom": 66}, "notes_on_the_results": {"notes": ["By their coarse meshes of k-points, the list's energies can be several meV off.", "The polarisation is averaged over about 0.1 eV, and is negative since it favours the minority spin.", "This is the lowest state found from 12 collinear starts. The list's distances and energies, per Co, are from rougher runs with fewer k-points, on the structure relaxed from parallel spins. With the two compared states relaxed and with the full k-points, the best other state lies 13.0 meV per Co higher. The list leaves out further states, from +114 up."]}}